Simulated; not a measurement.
{"formula": "KNaPrNbO5", "space_group": "P4/nmm", "property": "shifts of the vibrations at Γ with pressure", "method": {"name": "harmonic modes at Γ, from force constants by perturbation theory in r²SCAN, in cells with 2% less and more volume, with the shape and atoms relaxed", "program": "Our DFT code, with our own scripts for the modes and their slopes", "known_error": "In our tests on 14 insulators without moments, half of 62 measured slopes, all under 10 cm⁻¹ per GPa, were met within 0.4, and nine in ten within 1.1."}, "notes": ["A Grüneisen parameter is −d ln ν/d ln V, and a slope is that times the frequency over the bulk modulus, both at zero pressure and 0 K.", "In our tests, two codes' Grüneisen parameters differed by up to 0.15 for lines above 170 cm⁻¹, and mostly by up to 0.4 for those from 90 to 150, and none under 90 was compared. For a line near 90 cm⁻¹ that pressure softens fast, they were −5.9 and −4.4.", "Polar modes are taken at their transverse frequencies.", "Our tests of these vibrations against measurement had no crystal with a partly filled 4f shell in the core.", "The remaining notes are on the crystal's structure and ground state.", "Pr is calculated as trivalent, with its 4f electrons held in the core, so their moment and levels are left out. Its PAW file is pslibrary's, regenerated with an added f projector that was set by agreement with VASP.", "Pr's filled 4f level can really lie above the anions' bands, and narrow the gap greatly.", "The gap in r²SCAN is usually too narrow, unless a real 4f level lies inside it."], "structure": {"origin_choice": 2, "cell": {"a": 5.766, "c": 8.26}, "sites": [["K", "2a", 0.75, 0.25, 0], ["Na", "2c", 0.25, 0.25, 0.2411], ["Pr", "2b", 0.75, 0.25, 0.5], ["Nb", "2c", 0.25, 0.25, 0.7454], ["O", "2c", 0.25, 0.25, 0.9675], ["O", "8j", 0.0207, 0.0207, 0.6745]], "relaxed_in": "r²SCAN", "starting_structure": "a calculated one from the Materials Project"}, "values": {"highest_mode_slope_cm-1_per_GPa": 9.2, "highest_mode_gruneisen_parameter": 0.91, "least_gruneisen_parameter_of_modes_from_50_cm-1": 0.12, "modes": [{"frequency_cm-1": 66, "symmetry": "B1g", "allowed_in": "Raman", "gruneisen_parameter": 3.7, "slope_cm-1_per_GPa": 3.0, "kinetic_energy_and_motion": "K 90%"}, {"frequency_cm-1": 77, "symmetry": "A2u", "allowed_in": "infrared", "gruneisen_parameter": 4.0, "slope_cm-1_per_GPa": 3.8, "kinetic_energy_and_motion": "K 87%"}, {"frequency_cm-1": 95, "symmetry": "Eg", "allowed_in": "Raman", "gruneisen_parameter": 0.5, "slope_cm-1_per_GPa": 0.6, "kinetic_energy_and_motion": "Nb 34%, K 29%, Pr 25%"}, {"frequency_cm-1": 101, "symmetry": "Eu", "allowed_in": "infrared", "gruneisen_parameter": 2.2, "slope_cm-1_per_GPa": 2.8, "kinetic_energy_and_motion": "K 80%, Pr 17%"}, {"frequency_cm-1": 121, "symmetry": "B1g", "allowed_in": "Raman", "gruneisen_parameter": 1.8, "slope_cm-1_per_GPa": 2.7, "kinetic_energy_and_motion": "Pr 90%"}, {"frequency_cm-1": 123, "symmetry": "Eg", "allowed_in": "Raman", "gruneisen_parameter": 2.6, "slope_cm-1_per_GPa": 4.0, "kinetic_energy_and_motion": "K 64%"}, {"frequency_cm-1": 151, "symmetry": "Eg", "allowed_in": "Raman", "gruneisen_parameter": 1.1, "slope_cm-1_per_GPa": 2.2, "kinetic_energy_and_motion": "Pr 51%, Na 20%, O 17%"}, {"frequency_cm-1": 156, "symmetry": "Eu", "allowed_in": "infrared", "gruneisen_parameter": 1.8, "slope_cm-1_per_GPa": 3.5, "kinetic_energy_and_motion": "O 45%, Pr 28%, Nb 16%"}, {"frequency_cm-1": 164, "symmetry": "B1u", "allowed_in": "neither Raman nor infrared", "gruneisen_parameter": 2.4, "slope_cm-1_per_GPa": 4.8, "kinetic_energy_and_motion": "O 100%; bends NbO₅ groups"}, {"frequency_cm-1": 167, "symmetry": "A2g", "allowed_in": "neither Raman nor infrared", "gruneisen_parameter": 3.0, "slope_cm-1_per_GPa": 6.2, "kinetic_energy_and_motion": "O 100%; turns NbO₅ groups"}, {"frequency_cm-1": 179, "symmetry": "Eu", "allowed_in": "infrared", "gruneisen_parameter": 0.85, "slope_cm-1_per_GPa": 1.9, "kinetic_energy_and_motion": "O 63%, Pr 15%; turns NbO₅ groups"}, {"frequency_cm-1": 188, "symmetry": "A1g", "allowed_in": "Raman", "gruneisen_parameter": 0.12, "slope_cm-1_per_GPa": 0.3, "kinetic_energy_and_motion": "Nb 64%, Na 19%, O 17%; shifts NbO₅ groups"}, {"frequency_cm-1": 188, "symmetry": "Eg", "allowed_in": "Raman", "gruneisen_parameter": 0.83, "slope_cm-1_per_GPa": 1.9, "kinetic_energy_and_motion": "O 79%; turns NbO₅ groups"}, {"frequency_cm-1": 207, "symmetry": "A2u", "allowed_in": "infrared", "gruneisen_parameter": 0.74, "slope_cm-1_per_GPa": 1.9, "kinetic_energy_and_motion": "Pr 55%, Nb 26%"}, {"frequency_cm-1": 240, "symmetry": "A1g", "allowed_in": "Raman", "gruneisen_parameter": 3.22, "slope_cm-1_per_GPa": 9.7, "kinetic_energy_and_motion": "Na 78%"}, {"frequency_cm-1": 244, "symmetry": "Eu", "allowed_in": "infrared", "gruneisen_parameter": 2.79, "slope_cm-1_per_GPa": 8.5, "kinetic_energy_and_motion": "Na 77%"}, {"frequency_cm-1": 247, "symmetry": "A2u", "allowed_in": "infrared", "gruneisen_parameter": 3.17, "slope_cm-1_per_GPa": 9.8, "kinetic_energy_and_motion": "Na 83%"}, {"frequency_cm-1": 255, "symmetry": "A1u", "allowed_in": "neither Raman nor infrared", "gruneisen_parameter": 1.74, "slope_cm-1_per_GPa": 5.6, "kinetic_energy_and_motion": "O 100%; turns NbO₅ groups"}, {"frequency_cm-1": 263, "symmetry": "Eg", "allowed_in": "Raman", "gruneisen_parameter": 2.37, "slope_cm-1_per_GPa": 7.8, "kinetic_energy_and_motion": "Na 61%, O 28%"}, {"frequency_cm-1": 265, "symmetry": "B2g", "allowed_in": "Raman", "gruneisen_parameter": 1.71, "slope_cm-1_per_GPa": 5.7, "kinetic_energy_and_motion": "O 100%; bends NbO₅ groups"}, {"frequency_cm-1": 287, "symmetry": "Eu", "allowed_in": "infrared", "gruneisen_parameter": 0.56, "slope_cm-1_per_GPa": 2.0, "kinetic_energy_and_motion": "O 97%; bends NbO₅ groups"}, {"frequency_cm-1": 346, "symmetry": "Eg", "allowed_in": "Raman", "gruneisen_parameter": 0.51, "slope_cm-1_per_GPa": 2.2, "kinetic_energy_and_motion": "O 97%; bends NbO₅ groups"}, {"frequency_cm-1": 364, "symmetry": "Eu", "allowed_in": "infrared", "gruneisen_parameter": 0.55, "slope_cm-1_per_GPa": 2.5, "kinetic_energy_and_motion": "O 70%, Nb 30%; bends NbO₅ groups"}, {"frequency_cm-1": 398, "symmetry": "A2u", "allowed_in": "infrared", "gruneisen_parameter": 0.37, "slope_cm-1_per_GPa": 1.9, "kinetic_energy_and_motion": "O 75%, Nb 18%; bends NbO₅ groups"}, {"frequency_cm-1": 400, "symmetry": "Eg", "allowed_in": "Raman", "gruneisen_parameter": 0.65, "slope_cm-1_per_GPa": 3.2, "kinetic_energy_and_motion": "O 75%, Nb 22%; bends NbO₅ groups"}, {"frequency_cm-1": 429, "symmetry": "A1g", "allowed_in": "Raman", "gruneisen_parameter": 0.84, "slope_cm-1_per_GPa": 4.5, "kinetic_energy_and_motion": "O 94%; bends NbO₅ groups"}, {"frequency_cm-1": 481, "symmetry": "B1g", "allowed_in": "Raman", "gruneisen_parameter": 0.56, "slope_cm-1_per_GPa": 3.4, "kinetic_energy_and_motion": "O 100%; bends NbO₅ groups"}, {"frequency_cm-1": 486, "symmetry": "B1u", "allowed_in": "neither Raman nor infrared", "gruneisen_parameter": 1.1, "slope_cm-1_per_GPa": 6.7, "kinetic_energy_and_motion": "O 100%; stretches Nb–O antisymmetrically"}, {"frequency_cm-1": 525, "symmetry": "B2g", "allowed_in": "Raman", "gruneisen_parameter": 0.85, "slope_cm-1_per_GPa": 5.6, "kinetic_energy_and_motion": "O 100%; stretches Nb–O antisymmetrically"}, {"frequency_cm-1": 550, "symmetry": "B2u", "allowed_in": "neither Raman nor infrared", "gruneisen_parameter": 0.58, "slope_cm-1_per_GPa": 4.0, "kinetic_energy_and_motion": "O 100%; bends NbO₅ groups"}, {"frequency_cm-1": 572, "symmetry": "Eu", "allowed_in": "infrared", "gruneisen_parameter": 0.87, "slope_cm-1_per_GPa": 6.3, "kinetic_energy_and_motion": "O 88%; stretches Nb–O antisymmetrically"}, {"frequency_cm-1": 584, "symmetry": "Eg", "allowed_in": "Raman", "gruneisen_parameter": 0.8, "slope_cm-1_per_GPa": 5.8, "kinetic_energy_and_motion": "O 85%; stretches Nb–O antisymmetrically"}, {"frequency_cm-1": 711, "symmetry": "A2u", "allowed_in": "infrared", "gruneisen_parameter": 0.7, "slope_cm-1_per_GPa": 6.3, "kinetic_energy_and_motion": "O 90%; stretches Nb–O"}, {"frequency_cm-1": 730, "symmetry": "A1g", "allowed_in": "Raman", "gruneisen_parameter": 0.55, "slope_cm-1_per_GPa": 5.0, "kinetic_energy_and_motion": "O 90%; stretches Nb–O"}, {"frequency_cm-1": 811, "symmetry": "A1g", "allowed_in": "Raman", "gruneisen_parameter": 0.88, "slope_cm-1_per_GPa": 9.0, "kinetic_energy_and_motion": "O 89%; stretches Nb–O"}, {"frequency_cm-1": 811, "symmetry": "A2u", "allowed_in": "infrared", "gruneisen_parameter": 0.91, "slope_cm-1_per_GPa": 9.2, "kinetic_energy_and_motion": "O 92%; stretches Nb–O"}], "bulk_modulus_GPa": 80, "percent_change_of_axes_for_1_percent_of_volume": {"a": 0.25, "c": 0.49}}, "ground_state": {"method": "r²SCAN", "program": "our DFT code", "energy_above_hull_meV_per_atom": 0, "magnetic_order_without_4f_moments": "none"}, "notes_on_the_results": {"notes": ["A separate calculation of its harmonic spectrum, by frozen waves, found no imaginary mode at its own wavevectors."]}, "run_times": {"this_property": ["Our DFT code, r²SCAN relaxation in a fixed cell, 5 runs (18 atoms, 150 k-points): from 9 s (1 step) to 18 s (5 steps) on 16 vCPUs (AMD EPYC), summing to 66 s.", "Our DFT code, r²SCAN DFPT Γ-point phonons with their ground state, 3 runs (18 atoms, 36 k-points): 80 s to 4.2 min each on 16 vCPUs, summing to 8.5 min.", "Together these used 2.6 vCPU-hours."]}}